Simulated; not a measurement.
{"formula": "Sr2Al7Si", "space_group": "P-4m2", "property": "plasma frequency and Fermi velocity", "method": {"name": "r²SCAN", "program": "The DFT code and BoltzTraP2 26.3.1", "known_error": "In our tests on 28 metals, its plasma frequencies missed the measured ones by 13% in the median and were mostly too high, most of all in the magnets Fe and FeSn, at 1.7 and 2.6 times the measured."}, "notes": ["BoltzTraP2 interpolated the bands from 4125 irreducible k-points. The sums over the Fermi surface are at 300 K, without spin–orbit coupling. The plasma frequency is Drude's, unscreened. All electrons are taken to have one mean free path λ, which isn't calculated. Correlations that make electrons heavier are left out."], "structure": {"cell": {"a": 4.498, "c": 10.876}, "sites": [["Sr", "2g", 0, 0.5, 0.2554], ["Al", "1a", 0, 0, 0], ["Al", "1b", 0.5, 0.5, 0], ["Al", "1c", 0.5, 0.5, 0.5], ["Al", "2g", 0, 0.5, 0.6243], ["Al", "2g", 0, 0.5, 0.8651], ["Si", "1d", 0, 0, 0.5]], "relaxed_in": "r²SCAN", "starting_structure": "a calculated one from the Alexandria database"}, "values": {"plasma_frequency_eV": 4.48, "rms_fermi_velocity_1e5_m_per_s": 8.71, "resistivity_times_mean_free_path_1e-16_ohm_m2": 23.8, "lowest_plasma_frequency_eV": 1.43, "highest_plasma_frequency_eV": 5.4, "resistivity_times_mean_free_path_along_best_axis_1e-16_ohm_m2": 16.8, "resistivity_times_mean_free_path_along_worst_axis_1e-16_ohm_m2": 137}, "ground_state": {"method": "r²SCAN", "program": "dft", "energy_above_hull_meV_per_atom": 58, "magnetic_order": "none"}, "notes_on_the_results": {"notes": ["The plasma frequency is 5.40 eV in the ab plane and 1.43 along c, with a root mean square of 4.48. On their own k-mesh, these sums have 0.22 states per eV and atom at the Fermi level.", "The resistivity times λ is 16.8 × 10⁻¹⁶ Ω m² in the ab plane and 137 along c, with a harmonic mean of 23.8."]}, "run_times": {"this_property": ["r²SCAN single point with band energies (10 atoms, 196 k-points, bands at 50 k-points): 19 s on 4 vCPUs (AMD EPYC).", "r²SCAN single point with band energies, 11 runs (10 atoms, 196 k-points): from 8 s (bands at 105 k-points) to 41 s (bands at 2,062 k-points) on 16 vCPUs (AMD EPYC), summing to 3.5 min.", "BoltzTraP2, band interpolation and Boltzmann transport, 5 runs (10 atoms, 5 bands): from 5 s (50 irreducible k-points) to 22 s (1,536 irreducible k-points) on 4 vCPUs (AMD EPYC), summing to 46 s.", "BoltzTraP2, band interpolation and Boltzmann transport (10 atoms, 5 bands, 4,125 irreducible k-points): 79 s on 32 vCPUs (Intel Xeon).", "Together these used 1.7 vCPU-hours."]}}